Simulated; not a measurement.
{"formula": "Ce5NdN6", "space_group": "C2/m", "property": "orbital make-up of the electronic states", "method": {"name": "r²SCAN, with Löwdin's projections of the states", "program": "our DFT code", "known_error": "In our tests on 61 crystals, our DFT code and VASP agreed within 0.05 eV on a centre and 1 point on a share nine times in ten, but another choice of orbitals often changes a share by 10 to 60% of itself, and typically moves a centre by 0.1 eV, or by 0.3 for an early metal's d and 0.7 for a metal's p."}, "notes": ["Our DFT code projects the states on free atoms' orbitals, made orthogonal by Löwdin's method, and our own script averages over energy, so counts and shares are approximate.", "A shell's centre is the mean energy of the middle 80% of its filled states, over all its element's atoms, and its marks are the means around their 10% and 90% points. Its count includes its share of the bonds, so a formally empty shell has one too.", "What a shell has below the lowest energy that is counted, as in the 2s bands of N, O and F, is left out, so its count can be short.", "Energies are from the Fermi level, and states are counted down to −12 eV. A shell may have gaps between its marks, so its centre is a mean and needn't be a level. Weight in a distant band can pull a mark far out, and the centre too.", "Densities of states are of both spins, and are converged to about 5%, except beside narrow peaks and in dips. Those at the Fermi level are averaged over about 0.1 eV, so beside a steep edge they take in its tail.", "The rest of the states lies in shells that aren't named, such as most elements' outer s, or in no orbital, as between the atoms. Most metals' empty p shells aren't projected on, so their neighbours' counts and shares take in part of that weight.", "The d shells of Ce and Nd are wide enough to take in part of the neighbours' states, so their weight in the filled states and at the Fermi level can be too high.", "These states are calculated without spin–orbit coupling, which would split Ce 4f.", "The remaining notes are on the crystal's structure and ground state.", "Nd is calculated as trivalent, with its 4f electrons held in the core, so their moment and levels are left out. Its PAW file is pslibrary's, regenerated with an added f projector that was set by agreement with VASP.", "r²SCAN leaves the 4f electron of trivalent Ce at the Fermi level, which can make an insulator a metal. A partly filled 4f shell has several states in r²SCAN, and a calculation can end in one that is up to 0.1 eV per atom above the lowest.", "r²SCAN can give a metal moments that are too large, or that the real one lacks, and can choose the wrong order."], "caution": "The crystal's structure or ground state is in some doubt; see the notes after the results.", "structure": {"cell": {"a": 6.232, "b": 10.791, "c": 6.232, "beta": 109.48}, "sites": [["Ce", "2a", 0, 0, 0], ["Ce", "4g", 0, 0.3334, 0], ["Ce", "4h", 0, 0.1667, 0.5], ["Nd", "2d", 0, 0.5, 0.5], ["N", "4i", 0.2447, 0, 0.754], ["N", "8j", 0.2452, 0.17, 0.2459]], "relaxed_in": "r²SCAN", "starting_structure": "a calculated one from the Alexandria database"}, "values": {"filled_shells": {"Ce 5d": {"electrons_per_atom": 1.6, "centre_eV": -2.8, "lower_mark_eV": -4.0, "upper_mark_eV": -0.7}, "Ce 4f": {"electrons_per_atom": 1.0, "centre_eV": -0.98, "lower_mark_eV": -3.0, "upper_mark_eV": -0.1}, "Nd 5d": {"electrons_per_atom": 1.6, "centre_eV": -2.54, "lower_mark_eV": -3.9, "upper_mark_eV": -0.4}, "N 2p": {"electrons_per_atom": 3.9, "centre_eV": -2.84, "lower_mark_eV": -3.8, "upper_mark_eV": -1.9}}, "states_at_the_fermi_level_per_eV_per_atom": 0.87, "mean_states_per_eV_per_atom_in_ranges_from_the_fermi_level": {"−1.5 to 0 eV": 0.29, "−0.3 to 0 eV": 0.72, "0 to 0.3 eV": 0.74, "0 to 1.5 eV": 3.07}, "shares_at_the_fermi_level_percent": {"Ce 4f": 81, "Ce 5d": 13, "Nd 5d": 3, "N 2p": 2, "the rest": 1}, "states_at_the_fermi_level_per_eV_per_atom_of_its_element": {"Ce 5d": 0.28, "Ce 4f": 1.7, "Nd 5d": 0.35, "N 2p": 0.032}}, "ground_state": {"method": "r²SCAN", "program": "our DFT code", "energy_above_hull_meV_per_atom": 2, "magnetic_order_without_the_4f_moments_of_Nd": "ferromagnetic", "kind_of_order_is_decided_in_this_method": false}, "notes_on_the_results": {"notes": ["Within 1.5 eV of the Fermi level the density of states, per eV and atom and averaged over about 0.1 eV, is highest (5.79) at +0.95 eV. It stays above half of that from +0.68 to +1.48 eV. Within 1.5 eV of the Fermi level it is lowest (0.026) at −1.20 eV.", "The remaining notes are on the crystal's structure and ground state.", "The magnetic order is undecided, since the lowest states are too close to rank with confidence."]}, "run_times": {"this_property": ["Our DFT code, r²SCAN single point with density of states (12 atoms, 294 k-points, 1,859-point k-mesh for the density of states, spin-polarised): 1.8 min on 16 vCPUs (Intel Xeon)."]}}